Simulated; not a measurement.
{"material": "amorphous SiO₂/largely crystalline HfO₂ with an oxide layer of 75% In and 25% La", "family": "dipole layers between amorphous silica and largely crystalline hafnia", "design": {"dopant": "La", "codopant": "In", "share": 75}, "added_cations_1e14_per_cm2": {"In": 5.44, "La": 1.81}, "method": "Learned potentials made this structure. NEP89 quenched the two films, and PET-MAD relaxed them, and then, with every mass set to 25 u, melted the middle of the stack at 5000 K, held it at 3200 K for 4.5 ps, cooled it to 1400 K in 9 ps and then to 100 K, and relaxed it. r²SCAN at 500 eV (PAW, Γ point, dipole correction) then relaxed it for up to 12 steps, towards 0.12 eV/Å. Atoms tagged 0 stayed where the potentials put them, and those tagged 2 moved as one body. The undoped stacks' and crystalline oxides' values were calculated beforehand in the DFT code, with the same PAW files. A threshold shift is the vacuum step of a blank, which is the same stack with a layer of HfO₂, less this stack's.", "check_against_measurements": "This method missed its check: for six elements, differences between mean shifts were 0.32 V off, where 0.25 was allowed and predicting no change gives 0.44. That supports a large change's direction, and not its size. The other quantities are unchecked. No measured shift was compared for In.", "limits": "There is no silicon channel, gate metal or fixed charge, and the layer was put at the interface by hand. The potentials have no explicit long-range electrostatics. PET-MAD's energies favour large dipoles more than r²SCAN's do, so it probably exaggerates differences between layers. The slab's free faces can set its gap. The melt's height is fixed by an assumed volume for each oxide, which the added thickness mostly repeats.", "note": "This is one small glass. Its step scatters from glass to glass by 0.6 to 1.2 V, depending on the layer, so only the mean of many is a prediction. A state's shares are as the DFT code divides it among the atoms, and another division would give other shares.", "zero_of_the_shifts": "The blank only adds HfO₂ to HfO₂, which should shift nothing, yet its vacuum step lies 0.26 ± 0.05 V from that of the stack with no layer, for an unknown cause. So the zero of these shifts is unsure by about that much, and those from the blank were mostly more negative than the measured ones. This layer's mean shift is negative from the blank and positive from the stack with no layer, so the calculation doesn't show which way it moves a threshold.", "threshold_shift_of_all_cells_V": {"mean": -0.252, "standard_error": 0.069, "cells": 127, "mean_from_the_stack_with_no_layer": 0.016}, "r2SCAN": {"vacuum_step_hafnia_less_silica_eV": -1.733, "slab_gap_eV": 3.386, "highest_filled_state_shares": {"Si": 0.01, "O": 0.95, "Hf": 0.01, "In": 0.04, "La": 0.0}, "lowest_empty_state_shares": {"Si": 0.03, "O": 0.56, "Hf": 0.09, "In": 0.29, "La": 0.03}, "threshold_shift_V": -0.359, "largest_force_left_eV_per_angstrom": 0.359, "dopants": {"In": {"effective_coordination_number": 4.44, "oxygen_bond_angstrom": 2.085, "share_of_its_oxygens_on_Si": 0.45, "share_of_its_oxygens_on_Hf": 0.55}, "La": {"effective_coordination_number": 6.61, "oxygen_bond_angstrom": 2.494, "share_of_its_oxygens_on_Si": 0.0, "share_of_its_oxygens_on_Hf": 0.83}}, "Si_O_Si_bridges": 42, "oxygens_on_one_Si": 13, "O_O_bonds": 0}, "structure_from_the_learned_potentials": {"cell_angstrom": [10.5, 10.5, 29.0], "elements": "Si O Si Si Si O O O O Si O O Si O O O O O Si O O Si O O Si Si O Si O Si O O O O Si O O Si O Si O O O Si Si O Si Si Si O Si O O O Si O O O O O O O O Si O O O O O Si O O O Hf Hf Hf Hf Hf Hf O Hf O Hf O O O O O Hf Hf O O O O Hf O O O Hf O O O O O Hf O O O O Hf Hf Hf Hf O O O O O O O O Hf O Hf O O O Hf O O O O Hf O O O O Hf O Hf O O Hf O O O O O O In In In In O In O La In O O La O O O", "tags": "11110110001110111110001100100110001001000111100100111100011001000011011112122121111121212221122221111212121121221211221111211221112211222222122211111111111111111111", "positions_angstrom": [[6.279, 8.041, 12.2], [3.626, 1.613, 14.782], [5.022, 6.686, 14.59], [2.187, 7.045, 9.389], [8.864, 7.868, 6.326], [1.25, 4.217, 12.055], [1.324, 5.735, 9.835], [5.533, 2.681, 6.664], [7.373, 4.471, 6.024], [2.384, 2.802, 8.879], [3.16, 2.438, 17.57], [7.386, 3.131, 11.207], [5.209, 1.527, 15.288], [10.433, 10.126, 8.555], [3.953, 9.95, 10.25], [8.655, 1.256, 9.711], [9.454, 7.844, 10.308], [3.494, 1.911, 9.723], [8.056, 7.474, 9.516], [9.747, 3.645, 5.375], [7.304, 3.575, 8.468], [9.928, 2.061, 5.755], [4.559, 7.955, 15.499], [6.433, 9.433, 13.026], [4.35, 5.27, 8.784], [6.373, 3.944, 7.174], [2.301, 7.962, 10.717], [0.784, 9.171, 7.542], [3.167, 4.187, 8.664], [1.24, 10.053, 13.155], [9.57, 4.345, 10.266], [6.188, 0.344, 5.645], [8.029, 0.079, 7.49], [1.421, 7.861, 8.228], [0.668, 4.414, 10.533], [2.064, 2.247, 7.416], [4.922, 0.519, 7.998], [7.318, 0.192, 13.484], [10.311, 8.581, 6.406], [8.949, 4.845, 6.156], [3.718, 6.763, 8.863], [0.238, 6.717, 12.467], [6.164, 6.888, 13.424], [8.52, 4.576, 9.044], [4.612, 0.731, 9.561], [1.906, 10.106, 6.859], [2.13, 1.106, 6.283], [7.528, 1.584, 10.819], [5.07, 1.144, 6.498], [5.334, 5.141, 7.515], [3.443, 8.9, 11.37], [5.585, 5.516, 15.622], [5.976, 1.171, 10.345], [7.734, 5.906, 9.482], [7.746, 10.481, 5.885], [3.649, 1.097, 5.699], [9.071, 6.394, 5.651], [5.116, 5.095, 10.167], [5.514, 2.995, 15.973], [9.815, 1.931, 7.384], [0.899, 1.515, 5.284], [2.733, 9.596, 12.658], [9.45, 4.824, 7.714], [9.256, 0.728, 8.323], [8.181, 7.773, 7.811], [7.981, 8.925, 5.445], [1.986, 3.911, 14.765], [7.972, 0.761, 12.129], [8.751, 1.072, 5.168], [9.863, 7.939, 11.899], [6.949, 8.025, 10.652], [1.116, 3.021, 9.796], [1.691, 6.433, 20.197], [6.974, 9.155, 23.403], [6.698, 5.087, 19.739], [8.724, 6.571, 22.304], [5.221, 1.319, 22.302], [3.013, 9.65, 19.68], [5.222, 6.569, 22.306], [8.672, 6.032, 20.094], [8.636, 2.088, 18.267], [8.661, 1.149, 20.188], [5.006, 8.925, 17.195], [4.791, 4.155, 19.333], [1.72, 10.45, 23.773], [2.097, 4.017, 19.732], [10.477, 5.162, 21.825], [10.312, 6.291, 18.045], [10.473, 9.158, 23.404], [1.722, 6.569, 22.309], [10.469, 10.412, 21.82], [1.226, 8.88, 19.421], [2.157, 1.008, 20.022], [3.47, 10.407, 21.818], [10.473, 3.906, 23.406], [6.973, 2.432, 22.014], [1.72, 2.756, 23.83], [1.067, 1.134, 13.013], [7.104, 4.379, 16.568], [3.565, 7.656, 18.433], [0.755, 1.53, 15.987], [8.724, 8.007, 23.831], [5.065, 9.458, 19.246], [5.222, 10.448, 23.775], [8.429, 7.495, 18.064], [10.473, 7.688, 22.014], [10.129, 3.522, 18.625], [6.874, 8.451, 17.225], [8.72, 10.448, 23.779], [3.474, 2.596, 19.553], [8.724, 1.32, 22.304], [3.473, 9.155, 23.402], [9.945, 10.412, 15.861], [1.722, 8.009, 23.832], [7.25, 3.566, 18.532], [6.279, 1.269, 14.126], [6.974, 10.405, 21.818], [3.472, 7.682, 22.017], [2.837, 9.917, 17.588], [7.065, 5.972, 17.958], [0.117, 9.339, 12.228], [3.443, 5.762, 19.376], [10.472, 2.44, 22.011], [2.6, 1.002, 16.411], [5.173, 1.384, 20.22], [6.973, 7.682, 22.015], [8.719, 5.198, 23.776], [0.146, 5.131, 19.697], [7.087, 0.85, 18.034], [9.584, 8.411, 16.455], [5.222, 2.756, 23.828], [3.468, 5.155, 21.822], [6.73, 10.466, 19.674], [3.642, 5.978, 14.101], [6.97, 5.156, 21.82], [3.471, 2.433, 22.015], [5.22, 5.197, 23.778], [3.471, 3.904, 23.406], [8.724, 2.756, 23.832], [1.72, 1.321, 22.3], [5.261, 6.452, 20.216], [5.223, 8.007, 23.829], [6.972, 3.904, 23.404], [1.722, 5.199, 23.785], [0.669, 6.323, 15.212], [8.326, 8.914, 19.481], [1.042, 9.628, 14.77], [8.533, 7.839, 12.88], [4.229, 3.327, 12.878], [1.717, 5.739, 13.475], [2.39, 2.605, 13.111], [9.283, 7.092, 14.658], [3.758, 4.333, 15.846], [4.963, 0.293, 16.327], [10.105, 10.05, 19.734], [4.678, 8.011, 11.829], [1.61, 7.581, 17.098], [5.446, 3.602, 11.392], [2.761, 5.396, 17.376], [8.564, 2.908, 16.376], [0.146, 4.126, 16.316], [8.535, 5.473, 15.692], [9.826, 0.396, 17.81], [8.477, 10.471, 14.59]]}, "structure_after_r2SCAN": {"cell_angstrom": [10.5, 10.5, 29.0], "elements": "Si O Si Si Si O O O O Si O O Si O O O O O Si O O Si O O Si Si O Si O Si O O O O Si O O Si O Si O O O Si Si O Si Si Si O Si O O O Si O O O O O O O O Si O O O O O Si O O O Hf Hf Hf Hf Hf Hf O Hf O Hf O O O O O Hf Hf O O O O Hf O O O Hf O O O O O Hf O O O O Hf Hf Hf Hf O O O O O O O O Hf O Hf O O O Hf O O O O Hf O O O O Hf O Hf O O Hf O O O O O O In In In In O In O La In O O La O O O", "tags": "11110110001110111110001100100110001001000111100100111100011001000011011112122121111121212221122221111212121121221211221111211221112211222222122211111111111111111111", "positions_angstrom": [[6.362, 7.989, 12.082], [3.433, 1.487, 14.447], [4.796, 6.504, 14.199], [2.179, 7.022, 9.364], [8.864, 7.868, 6.326], [1.157, 4.204, 11.931], [1.264, 5.729, 9.757], [5.533, 2.681, 6.664], [7.373, 4.471, 6.024], [2.384, 2.802, 8.879], [2.847, 2.26, 17.134], [7.403, 3.104, 11.288], [4.991, 1.36, 15.006], [10.433, 10.126, 8.555], [3.938, 9.936, 10.235], [8.65, 1.314, 9.68], [9.452, 7.851, 10.17], [3.436, 1.881, 9.737], [8.024, 7.481, 9.436], [9.747, 3.645, 5.375], [7.304, 3.575, 8.468], [9.928, 2.061, 5.755], [4.393, 7.638, 15.305], [6.237, 9.392, 12.923], [4.35, 5.27, 8.784], [6.373, 3.944, 7.174], [2.29, 7.902, 10.712], [0.784, 9.171, 7.542], [3.167, 4.187, 8.664], [1.281, 9.976, 13.002], [9.509, 4.323, 10.245], [6.188, 0.344, 5.645], [8.029, 0.079, 7.49], [1.421, 7.861, 8.228], [0.604, 4.401, 10.42], [2.064, 2.247, 7.416], [4.922, 0.519, 7.998], [7.134, 0.15, 13.305], [10.311, 8.581, 6.406], [8.949, 4.845, 6.156], [3.718, 6.763, 8.863], [-0.133, 6.612, 12.436], [6.148, 6.778, 13.275], [8.494, 4.585, 9.019], [4.582, 0.728, 9.557], [1.906, 10.106, 6.859], [2.13, 1.106, 6.283], [7.494, 1.591, 10.77], [5.07, 1.144, 6.498], [5.334, 5.141, 7.515], [3.503, 8.802, 11.312], [5.2, 5.182, 15.132], [5.941, 1.227, 10.3], [7.714, 5.909, 9.47], [7.746, 10.481, 5.885], [3.649, 1.097, 5.699], [9.071, 6.394, 5.651], [5.149, 5.075, 10.139], [5.282, 2.751, 15.816], [9.815, 1.931, 7.384], [0.899, 1.515, 5.284], [2.773, 9.468, 12.614], [9.45, 4.824, 7.714], [9.256, 0.728, 8.323], [8.181, 7.773, 7.811], [7.981, 8.925, 5.445], [1.863, 3.857, 14.527], [7.911, 0.631, 11.99], [8.751, 1.072, 5.168], [9.705, 7.924, 11.765], [6.928, 8.107, 10.474], [1.058, 3.01, 9.709], [1.304, 6.286, 19.771], [6.588, 9.02, 22.967], [6.334, 4.97, 19.295], [8.338, 6.436, 21.868], [4.835, 1.184, 21.866], [2.713, 9.515, 19.337], [4.836, 6.433, 21.87], [8.283, 5.936, 19.65], [8.243, 1.955, 17.877], [8.298, 1.005, 19.775], [4.666, 8.752, 16.909], [4.431, 4.006, 18.88], [1.335, 10.315, 23.337], [1.73, 3.848, 19.35], [10.091, 5.027, 21.389], [9.97, 6.077, 17.664], [10.087, 9.023, 22.968], [1.336, 6.434, 21.873], [10.083, 10.276, 21.384], [0.924, 8.73, 19.016], [1.722, 0.877, 19.628], [3.084, 10.272, 21.382], [10.087, 3.77, 22.97], [6.588, 2.297, 21.578], [1.334, 2.621, 23.394], [1.088, 1.032, 12.727], [6.822, 4.23, 16.146], [3.227, 7.53, 18.138], [0.476, 1.454, 15.668], [8.338, 7.872, 23.395], [4.723, 9.283, 18.975], [4.836, 10.313, 23.339], [8.163, 7.32, 17.797], [10.088, 7.553, 21.578], [9.791, 3.33, 18.234], [6.567, 8.471, 17.247], [8.334, 10.313, 23.343], [3.131, 2.418, 19.135], [8.338, 1.185, 21.868], [3.087, 9.02, 22.966], [9.755, 10.266, 15.574], [1.336, 7.874, 23.396], [6.927, 3.457, 18.141], [6.103, 1.276, 13.851], [6.588, 10.27, 21.382], [3.086, 7.546, 21.581], [2.606, 9.814, 17.264], [6.739, 5.854, 17.494], [0.075, 9.209, 12.23], [3.086, 5.606, 19.037], [10.086, 2.304, 21.575], [2.307, 0.768, 15.943], [4.729, 1.213, 19.788], [6.588, 7.547, 21.579], [8.334, 5.062, 23.34], [-0.176, 4.922, 19.3], [6.704, 0.724, 17.671], [9.302, 8.26, 16.126], [4.837, 2.621, 23.392], [3.083, 5.02, 21.386], [6.508, 10.13, 19.21], [3.498, 6.207, 13.314], [6.584, 5.021, 21.384], [3.086, 2.298, 21.579], [4.834, 5.062, 23.342], [3.085, 3.769, 22.97], [8.338, 2.621, 23.396], [1.334, 1.186, 21.864], [4.91, 6.314, 19.793], [4.837, 7.872, 23.393], [6.587, 3.768, 22.968], [1.336, 5.064, 23.349], [0.435, 6.189, 14.99], [8.176, 8.755, 19.215], [1.098, 9.65, 14.663], [8.262, 7.899, 12.605], [4.163, 3.348, 12.817], [1.57, 5.731, 13.313], [2.321, 2.602, 12.833], [9.036, 6.903, 14.332], [3.506, 3.994, 15.796], [4.705, 0.038, 15.902], [9.889, 10.004, 19.328], [4.764, 7.915, 11.618], [1.288, 7.435, 16.836], [5.505, 3.704, 11.484], [2.45, 5.267, 17.077], [8.244, 2.745, 15.992], [-0.135, 3.931, 15.942], [8.259, 5.26, 15.228], [9.498, 0.286, 17.439], [8.239, 10.4, 14.441]]}, "run_times": ["melt and quench of 2 cells with the learned potential PET-MAD, 64 runs (164 atoms): 2,007 to 5,425 s each on 4 vCPUs (AMD EPYC, Intel Xeon).", "r²SCAN relaxation, 127 runs (164 atoms): 134 to 1,088 s each on 16 vCPUs (AMD EPYC, Intel Xeon).", "HSE06 single point, 4 runs (164 atoms): 428 to 749 s each on 16 vCPUs (AMD EPYC)."]}